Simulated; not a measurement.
{"formula": "CaMnO3", "space_group": "P6_322", "property": "relaxed structure and formation energy", "method": {"name": "r²SCAN+U (U = 1.7 eV on Mn)", "program": "dft", "known_error": "On oxides and halides with a U in our tests, it missed measured formation enthalpies by 0.03 eV per atom and volumes by 1% on average. Its competing phases and elements may have used any of our builds. Put on one zero, their energies agreed within 0.13 meV per atom in nine of ten, but about one magnetic run in fifty ended in another state."}, "notes": ["A learned potential took the relaxation's first steps, and DFT finished it. No distortion of lower symmetry was looked for, except any that an order of spins or orbitals brings, so the crystal may be unstable against one.", "The hull is built from a list of measured and predicted phases of these elements, in the same method. Most of those were relaxed by a learned potential and then loosely by DFT, which in a few left the potential's cell as it was.", "The energies of the metals with a U, and of O₂, F₂ and Cl₂, each have a shift that is fitted to measured formation enthalpies.", "The formation energy is relative to fcc Ca, Mn's fitted energy and O₂'s fitted energy.", "In our tests on oxides, the gap in r²SCAN with a U missed measured ones by 0.5 eV on average, and was about as often too wide as too narrow.", "r²SCAN+U can choose the wrong magnetic order, or give one to a crystal that really has none."], "structure": {"cell": {"a": 5.448, "c": 4.911}, "sites": [["Ca", "2c", "1/3", "2/3", 0.25], ["Mn", "2b", 0, 0, 0.25], ["O", "6g", 0.7329, 0, 0]], "relaxed_in": "r²SCAN+U (U = 1.7 eV on Mn)", "before_relaxation": {"source": "a calculated one from the Alexandria database", "space_group": "P6_322", "cell": {"a": 5.503, "c": 5.034}, "sites": [["Ca", "2c", "1/3", "2/3", 0.25], ["Mn", "2b", 0, 0, 0.25], ["O", "6g", 0.7317, 0, 0]]}}, "values": {"formation_energy_eV_per_atom": -2.53, "energy_above_hull_meV_per_atom": 25, "band_gap_eV": 2.92, "gap_is_direct": false, "least_direct_gap_eV": 3.0, "density_g_per_cm3": 3.76, "volume_Å3_per_atom": 12.62, "magnetic_order": "antiferromagnetic", "kind_of_order_is_decided_in_this_method": true, "net_moment_μB_per_formula_unit": 0.0, "dimensions_of_bonding": 3, "is_polar": false, "nearest_neighbours_Å": {"Mn–O": 1.9, "Ca–O": 2.36}, "neighbours": {"Ca": "6 O at 2.36 Å [CaO₆ octahedron, angles 74 to 97°]", "Mn": "6 O at 1.90 Å [MnO₆ octahedron, angles 83 to 97°]", "O": "2 Mn at 1.90 Å (80° apart) and 2 Ca at 2.36 Å"}, "shortest_distances_of_other_pairs_Å": {"Mn–Mn": 2.46, "Ca–Mn": 3.15, "Ca–Ca": 3.99}, "lowest_mixture_of_other_formulas": [{"formula": "Ca2Mn3O8", "space_group": "C2/m", "share_of_atoms": 0.65, "formation_energy_eV_per_atom": -2.432, "structure_is_from": "the Materials Project"}, {"formula": "Ca2MnO4", "space_group": "I4_1/acd", "share_of_atoms": 0.35, "formation_energy_eV_per_atom": -2.784, "structure_is_from": "the Materials Project"}], "energy_above_that_mixture_meV_per_atom": 25}, "measured": ["Measured on CaMnO3 (Pnma): band gap 1.55 eV (onset of optical conductivity).", "Measured on CaMnO3 (Pnma): formation enthalpy -1238 kJ/mol (powder).", "Measured on CaMnO3 (Pnma): formation enthalpy -1238 kJ/mol, or -2.566 eV/atom (powder).", "Measured on CaMnO3 (Pnma): optical gap 1.55 eV (at room temperature, from the onset of optical conductivity)."], "notes_on_the_results": {"notes": ["Through its 6 O, Ca shares edges with 3 Mn, and corners with 6 Ca (Ca–O–Ca 115°) and 6 Mn. Through its 6 O, Mn shares faces with 2 Mn, edges with 3 Ca, and corners with 6 Ca.", "Another structure of this formula, one from the Materials Project in space group Pnma, lies 12 meV per atom below the crystal. That structure has a formation energy of −2.542 eV per atom and 10.4 Å³ per atom, and is listed with 20 atoms in its primitive cell. On its own mesh of k-points, that structure's gap is 1.5 eV in r²SCAN+U (a full calculation may find another magnetic order, and a gap that differs by about 1 eV). The Materials Project or the COD lists a sample in that space group.", "Occupations of the d shells' natural orbitals, out of 1 for each spin, with U = 1.7 eV on Mn: Mn, majority 0.99 × 2, 0.98, 0.49 × 2 and minority 0.34 × 2, 0.15, 0.13 × 2.", "The band gap is indirect, from Γ to a point near k = (0.34, 0.31, 0.14). The least direct gap lies at M. Here k is in the reciprocal axes of the conventional cell."]}, "run_times": {"relaxation_and_ground_state": ["The learned potential PET-OMat, first guess at the structure, which DFT may not use (10 atoms): 8 s on 4 vCPUs (Intel Xeon).", "r²SCAN+U single point, 12 runs: from 6 s (10 atoms, 5×5×5 k-mesh, light settings) to 23 s (20 atoms, 90 k-points, spin-polarised, light settings) on 4 vCPUs (AMD EPYC), summing to 2.8 min.", "r²SCAN+U single point (20 atoms, 108 k-points, spin-polarised, light settings): 11 s on 16 vCPUs (AMD EPYC).", "r²SCAN+U relaxation (10 atoms, 5×5×5 k-mesh, spin-polarised, 5 steps): 16 s on 4 vCPUs (AMD EPYC).", "r²SCAN+U relaxation, 2 runs (spin-polarised): 10 s (10 atoms, 5×5×5 k-mesh, 6 steps) and 15 s (20 atoms, 75 k-points, 5 steps) on 16 vCPUs (AMD EPYC).", "r²SCAN+U single point with band energies, 3 runs (10 atoms, 392 k-points, spin-polarised): from 11 s (bands at 33 k-points) to 16 s (bands at 83 k-points) on 16 vCPUs (AMD EPYC), summing to 39 s.", "Together these used 33 vCPU-minutes."]}}